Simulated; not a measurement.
{"material": "Pd₂Si on BP(110)", "family": "semiconductors under one contact", "design": {"semiconductor": "BP", "face": "(110)", "contact": "Pd2Si"}, "name": "Pd₂Si on BP(110)", "semiconductor": "BP", "semiconductor_face": "(110)", "contact": "Pd2Si", "contact_structure": "Fe₂P type", "contact_space_group": "P-62m", "spin": "none, so any magnetic order is left out", "terminating_element": null, "segregated_element": null, "method": "Periodic cells of alternating semiconductor and contact, each with two interfaces and its own orientation of the contact, which takes the strain. The learned potential PET-MAD chose each cell's endings and arrangement. Our DFT code then relaxed all but the semiconductor's middle in r²SCAN (PAW, 480 eV). A barrier joins r²SCAN's Fermi level to the bulk's HSE06 band edges through the electrostatic potential in that middle, with spin–orbit coupling in the valence edge. It and the interface energy are means of the cell's two interfaces. The interface energy is against the bulk semiconductor and the strained contact, whose strain energy is the learned potential's, at the chemical potentials given, which are in the middle of any range that is left free, and against the pure element for any added atoms. That with no reservoir has each cell at the potentials that favour it least, of those that the two crystals allow. A relaxation has settled once its forces are under 0.12 eV/Å and the next step promises under 0.03 eV, or once they are under 0.35 eV/Å and two steps have gained under 0.03 eV.", "check_against_measurements": {"summary": "The calculated electron barriers were compared with 84 published values, for cleanly laid metals and a few silicides on 16 semiconductors, and their difference between two semiconductors under one contact was 0.42 eV off (root mean square), or 0.38 eV without two partly finished cases. Diamond, SiC, GaN and ZnO were then set aside, as their barriers had been 0.6 to 1.2 eV off in separate checks of changing the contact, and on the other eleven it was 0.30 eV off, against 0.58 eV for predicting none, with barriers that were 0.16 eV too low on average, and nearly 0.4 eV on ZnS, ZnTe and CdTe. The difference between two contacts on one III–V crystal was worse than predicting none, and so was that between two nitrides or other such compounds on Si or Ge. On Ge, counting a later comparison, six of the seven contacts that were calculated under 0.35 eV measure 0.49 to 0.60. The ordered alloys, InAs, GaSb, AlSb, AlP, BP, BAs, BeTe, CdSe, the polar faces of CdS, compound contacts on any of these but Si and Ge, hole barriers, interface energies and the effect of changing the face are unchecked.", "properties": {"electron barrier": {"bar": "missed, with an error in a change of 0.42 eV, against a bar of 0.40 and 1.50 for predicting no change, once two partly finished cases are counted", "least_change_taken_as_resolved": "0.45 eV"}}, "failed": {"a barrier's change between two contacts on one III–V crystal": "an error in a change of 0.22 eV, against a bar of 0.40 and 0.17 for predicting no change", "a barrier's change between two nitrides or other such compounds on Si or Ge": "an error in a change of 0.36 eV, against a bar of 0.40 and 0.26 for predicting no change"}}, "notes": ["every interface is clean and at 0 K; the search lets the outer 3 to 4 Å of each crystal mix, which for a reactive metal can take up most or all of the contact, as that may be only 11 Å thick", "the search is short and can miss the lowest arrangement, and the barriers have no image lowering or band bending", "the k-mesh is shifted to leave out the zone's centre, so states at a band's very edge aren't sampled; a negative barrier means that the Fermi level lies in the band, and its size is rough", "VASP supplied the band edges' small steps from the k-mesh to the true extrema, and the spin–orbit shift"], "electron_barrier_eV": 1.27, "hole_barrier_eV": 0.67, "hse06_band_gap_eV": 1.95, "interface_energy_J_per_m2": 1.99, "interface_energy_with_no_reservoir_J_per_m2": 2.13, "values_are": "means over the cells", "cells_without_a_result": 0, "barrier_standard_error_eV": 0.1, "barrier_standard_error_is": "from the 0.14 eV by which such a contact's cells usually scatter", "chemical_potentials_against_the_elements_eV": {"B": -0.48, "P": -0.48, "Pd": -0.52, "Si": -1.04}, "cells": [{"contact_face": "(10-10)", "contact_strains_percent": [6.7, 0.1], "area_angstrom2": 72.6, "formula": "B60P60Pd56Si27", "electron_barrier_eV": 1.25, "hole_barrier_eV": 0.7, "interface_energy_J_per_m2": 1.94, "k_mesh": [4, 4, 1], "largest_force_eV_per_angstrom": 0.047, "relaxation_settled": true, "thickest_mixed_layer_angstrom": 0.0, "contact_atoms": 83, "contact_atoms_over_3.6_angstrom_from_the_semiconductors": 63, "structure_from_the_learned_potential": {"lattice_angstrom": [[-6.409, 4.532, 0.0], [-3.205, -9.064, 0.0], [1.575, 2.272, 36.14]], "species": ["Pd", "Pd", "Pd", "Si", "Si", "Pd", "Pd", "Si", "Pd", "Pd", "Pd", "Si", "Pd", "Si", "Pd", "Si", "Pd", "Pd", "Pd", "P", "B", "P", "B", "P", "P", "B", "B", "P", "B", "P", "P", "B", "P", "B", "B", "B", "P", "P", "B", "B", "P", "B", "P", "B", "P", "B", "P", "B", "P", "B", "P", "B", "P", "B", "P", "B", "P", "B", "P", "B", "P", "B", "P", "B", "P", "B", "P", "B", "P", "B", "P", "B", "P", "B", "P", "B", "P", "B", "P", "B", "P", "B", "P", "B", "P", "B", "P", "B", "P", "B", "P", "B", "P", "B", "P", "B", "P", "B", "P", "B", "P", "B", "P", "B", "P", "B", "P", "B", "P", "B", "P", "B", "P", "B", "P", "B", "P", "B", "P", "B", "P", "B", "P", "B", "B", "P", "B", "P", "P", "B", "P", "B", "B", "P", "P", "B", "P", "B", "P", "Pd", "Pd", "Pd", "Si", "Pd", "Si", "Pd", "Si", "Pd", "Pd", "Pd", "Si", "Pd", "Pd", "Si", "Si", "Pd", "Pd", "Pd", "Pd", "Pd", "Pd", "Si", "Si", "Si", "Pd", "Pd", "Pd", "Pd", "Pd", "Pd", "Si", "Si", "Si", "Pd", "Pd", "Pd", "Pd", "Pd", "Pd", "Si", "Si", "Si", "Pd", "Pd", "Pd", "Pd", "Pd", "Pd", "Si", "Si", "Si", "Pd", "Pd", "Pd", "Pd", "Pd", "Pd", "Si", "Si", "Si", "Pd", "Pd", "Pd"], "cartesian_positions_angstrom": [[-3.666, 0.93, -12.997], [-0.89, -0.331, -12.869], [-7.391, -3.457, -12.808], [-4.927, 3.241, -12.779], [-1.789, -2.755, -12.663], [-7.06, -0.593, -12.676], [-3.732, -6.608, -12.591], [-4.893, -4.212, -12.562], [-4.299, -1.809, -12.54], [-6.267, -5.772, -11.275], [-6.128, 1.789, -11.202], [-8.218, -2.056, -10.983], [-2.908, -4.349, -10.974], [-5.592, -0.581, -10.816], [-2.124, -1.451, -10.743], [-4.618, -7.905, -10.711], [-8.866, -4.407, -10.673], [-5.685, -3.132, -10.532], [-3.773, 0.754, -10.216], [-3.218, -5.592, -8.886], [-4.768, -6.815, -8.862], [-6.381, -5.702, -8.863], [-8.04, -2.187, -8.831], [-6.344, 3.356, -8.836], [-6.402, -1.142, -8.745], [-4.755, 2.231, -8.754], [-1.621, -2.101, -8.695], [-3.306, -1.105, -8.725], [-4.847, -2.256, -8.671], [-8.005, -3.401, -7.287], [-1.617, -3.394, -7.254], [-6.41, -4.536, -7.244], [-4.779, -7.932, -7.244], [-3.209, -4.53, -7.222], [-9.59, -4.53, -7.219], [-6.406, 0.049, -7.184], [-4.81, -3.437, -7.192], [-4.797, 1.139, -7.173], [-3.197, 0.036, -7.145], [-4.806, -2.268, -5.601], [-6.412, -5.666, -5.626], [-4.812, 2.278, -5.588], [-6.414, -1.131, -5.613], [-1.6, -2.263, -5.61], [-3.195, -5.666, -5.623], [-4.798, -6.799, -5.626], [-3.199, -1.134, -5.591], [-8.008, -2.277, -5.638], [-6.407, 3.406, -5.612], [-3.205, 0.0, -4.006], [-4.807, -3.399, -4.006], [-6.409, -4.532, -4.006], [-4.807, 1.133, -4.006], [0.0, 0.0, -4.006], [-1.602, -3.399, -4.006], [-3.205, -4.532, -4.006], [-1.602, 1.133, -4.006], [-6.409, 0.0, -4.006], [-8.012, -3.399, -4.006], [-4.807, -6.798, -2.403], [-3.205, -1.133, -2.403], [-4.807, -2.266, -2.403], [-6.409, -5.665, -2.403], [-8.012, -2.266, -2.403], [-6.409, 3.399, -2.403], [-1.602, -2.266, -2.403], [-3.205, -5.665, -2.403], [-4.807, 2.266, -2.403], [-6.409, -1.133, -2.403], [-3.205, -4.532, -0.801], [-1.602, 1.133, -0.801], [-3.205, 0.0, -0.801], [-4.807, -3.399, -0.801], [-6.409, 0.0, -0.801], [-8.012, -3.399, -0.801], [0.0, 0.0, -0.801], [-1.602, -3.399, -0.801], [-6.409, -4.532, -0.801], [-4.807, 1.133, -0.801], [-1.602, -2.266, 0.801], [-3.205, -5.665, 0.801], [-4.807, -6.798, 0.801], [-3.205, -1.133, 0.801], [-4.807, 2.266, 0.801], [-6.409, -1.133, 0.801], [-8.012, -2.266, 0.801], [-6.409, 3.399, 0.801], [-4.807, -2.266, 0.801], [-6.409, -5.665, 0.801], [0.0, 0.0, 2.403], [-1.602, -3.399, 2.403], [-3.205, -4.532, 2.403], [-1.602, 1.133, 2.403], [-6.409, -4.532, 2.403], [-4.807, 1.133, 2.403], [-6.409, 0.0, 2.403], [-8.012, -3.399, 2.403], [-3.205, 0.0, 2.403], [-4.807, -3.399, 2.403], [-8.012, -2.266, 4.006], [-6.409, 3.399, 4.006], [-1.602, -2.266, 4.006], [-3.205, -5.665, 4.006], [-4.807, -2.266, 4.006], [-6.409, -5.665, 4.006], [-4.807, 2.266, 4.006], [-6.409, -1.133, 4.006], [-4.807, -6.798, 4.006], [-3.205, -1.133, 4.006], [-6.411, -0.012, 5.638], [-8.012, -3.394, 5.612], [-0.002, 0.002, 5.611], [-1.599, -3.403, 5.622], [-3.208, -0.004, 5.601], [-4.815, -3.402, 5.626], [-6.418, -4.523, 5.589], [-4.815, 1.132, 5.613], [-3.202, -4.536, 5.626], [-1.602, 1.13, 5.59], [-4.808, -6.766, 7.144], [-6.409, -5.665, 7.175], [-4.813, 2.308, 7.188], [-3.217, -1.176, 7.19], [-7.996, -2.269, 7.22], [-1.615, -2.267, 7.22], [-3.186, -5.67, 7.243], [-4.818, -2.273, 7.246], [-6.431, 3.4, 7.254], [-6.412, -1.138, 7.284], [-3.255, 0.004, 8.669], [-1.716, 1.155, 8.722], [-3.234, -8.905, 8.698], [-6.369, -4.571, 8.754], [-4.813, 1.111, 8.751], [-7.957, -3.447, 8.839], [-6.455, 0.073, 8.831], [-4.79, -3.441, 8.864], [-3.18, -4.554, 8.859], [-1.629, -3.33, 8.883], [-5.392, -6.051, 10.217], [-4.077, -0.883, 10.523], [-7.278, -2.141, 10.676], [-3.033, -5.636, 10.708], [-3.757, -8.269, 10.742], [-4.008, 1.684, 10.819], [-1.323, -2.09, 10.971], [-6.633, 0.212, 10.98], [-7.749, -5.008, 11.195], [-4.682, -3.512, 11.277], [-2.726, 0.454, 12.547], [-3.311, -1.952, 12.569], [-2.152, -4.342, 12.596], [-5.478, 1.68, 12.677], [-6.616, 4.041, 12.666], [-6.56, -3.541, 12.773], [-5.794, -1.181, 12.801], [-2.531, -7.126, 12.858], [-5.299, -5.866, 12.994], [-4.45, -3.463, 14.108], [-7.853, -5.08, 14.1], [-1.405, -2.057, 14.054], [-3.436, -5.692, 14.5], [-3.49, 1.784, 14.435], [-6.695, 0.26, 14.482], [-7.085, -2.541, 15.006], [-4.064, -8.452, 14.8], [-3.883, -0.838, 14.85], [-5.601, -5.324, 15.909], [-5.59, 2.077, 15.852], [-2.289, -3.966, 15.897], [-4.96, -2.704, 16.324], [-8.373, -4.268, 16.301], [-1.843, -1.205, 16.28], [-6.097, -0.551, 16.652], [-3.013, -6.593, 16.647], [-2.961, 1.05, 16.648], [-6.928, -2.891, 18.067], [-0.586, 0.149, 18.072], [-3.672, -1.329, 18.069], [-1.713, -5.064, 18.07], [-5.041, -6.407, 18.073], [-4.98, 1.067, 18.07], [-4.137, -4.134, 18.069], [-7.51, -5.658, 18.071], [-1.016, -2.64, 18.068], [-6.099, -0.55, 19.488], [-3.011, -6.589, 19.494], [-2.965, 1.053, 19.493], [-4.95, -2.7, 19.815], [-8.379, -4.272, 19.84], [-1.846, -1.205, 19.86], [-2.291, -3.957, 20.238], [-5.6, -5.32, 20.235], [-5.596, 2.082, 20.285], [-7.077, -2.561, 21.119], [-4.072, -8.446, 21.344], [-3.888, -0.83, 21.299], [-6.702, 0.266, 21.655], [-3.43, -5.685, 21.639], [-3.495, 1.783, 21.708], [-1.411, -2.052, 22.087], [-4.445, -3.458, 22.033], [-7.86, -5.087, 22.039]]}, "structure_relaxed_in_r2scan": {"lattice_angstrom": [[-6.409, 4.532, 0.0], [-3.205, -9.064, 0.0], [1.564, 2.245, 36.09]], "species": ["Pd", "Pd", "Pd", "Si", "Si", "Pd", "Pd", "Si", "Pd", "Pd", "Pd", "Si", "Pd", "Si", "Pd", "Si", "Pd", "Pd", "Pd", "P", "B", "P", "B", "P", "P", "B", "B", "P", "B", "P", "P", "B", "P", "B", "B", "B", "P", "P", "B", "B", "P", "B", "P", "B", "P", "B", "P", "B", "P", "B", "P", "B", "P", "B", "P", "B", "P", "B", "P", "B", "P", "B", "P", "B", "P", "B", "P", "B", "P", "B", "P", "B", "P", "B", "P", "B", "P", "B", "P", "B", "P", "B", "P", "B", "P", "B", "P", "B", "P", "B", "P", "B", "P", "B", "P", "B", "P", "B", "P", "B", "P", "B", "P", "B", "P", "B", "P", "B", "P", "B", "P", "B", "P", "B", "P", "B", "P", "B", "P", "B", "P", "B", "P", "B", "B", "P", "B", "P", "P", "B", "P", "B", "B", "P", "P", "B", "P", "B", "P", "Pd", "Pd", "Pd", "Si", "Pd", "Si", "Pd", "Si", "Pd", "Pd", "Pd", "Si", "Pd", "Pd", "Si", "Si", "Pd", "Pd", "Pd", "Pd", "Pd", "Pd", "Si", "Si", "Si", "Pd", "Pd", "Pd", "Pd", "Pd", "Pd", "Si", "Si", "Si", "Pd", "Pd", "Pd", "Pd", "Pd", "Pd", "Si", "Si", "Si", "Pd", "Pd", "Pd", "Pd", "Pd", "Pd", "Si", "Si", "Si", "Pd", "Pd", "Pd", "Pd", "Pd", "Pd", "Si", "Si", "Si", "Pd", "Pd", "Pd"], "cartesian_positions_angstrom": [[-3.658, 0.983, -12.94], [-0.858, -0.296, -12.827], [-7.415, -3.393, -12.802], [-4.926, 3.305, -12.747], [-1.765, -2.722, -12.616], [-7.02, -0.527, -12.655], [-3.755, -6.573, -12.648], [-4.896, -4.187, -12.546], [-4.29, -1.776, -12.557], [-6.279, -5.729, -11.24], [-6.116, 1.864, -11.137], [-8.277, -1.99, -11.023], [-2.941, -4.321, -10.98], [-5.566, -0.503, -10.797], [-2.167, -1.421, -10.709], [-4.648, -7.928, -10.795], [-8.851, -4.331, -10.61], [-5.676, -3.076, -10.531], [-3.754, 0.797, -10.131], [-3.231, -5.587, -8.886], [-4.81, -6.795, -8.874], [-6.409, -5.663, -8.848], [-8.057, -2.2, -8.857], [-6.341, 3.357, -8.799], [-6.388, -1.17, -8.752], [-4.769, 2.256, -8.73], [-1.61, -2.123, -8.688], [-3.292, -1.128, -8.677], [-4.828, -2.279, -8.665], [-8.009, -3.391, -7.279], [-1.612, -3.408, -7.247], [-6.417, -4.527, -7.229], [-4.794, -7.925, -7.247], [-3.209, -4.539, -7.216], [-9.603, -4.51, -7.215], [-6.405, 0.028, -7.179], [-4.809, -3.447, -7.178], [-4.799, 1.124, -7.171], [-3.198, 0.028, -7.13], [-4.805, -2.265, -5.599], [-6.418, -5.668, -5.622], [-4.819, 2.278, -5.592], [-6.412, -1.139, -5.608], [-1.599, -2.266, -5.614], [-3.198, -5.67, -5.618], [-4.804, -6.795, -5.625], [-3.196, -1.14, -5.583], [-8.01, -2.273, -5.632], [-6.41, 3.407, -5.614], [-3.205, 0.0, -4.006], [-4.807, -3.399, -4.006], [-6.409, -4.532, -4.006], [-4.807, 1.133, -4.006], [0.0, 0.0, -4.006], [-1.602, -3.399, -4.006], [-3.205, -4.532, -4.006], [-1.602, 1.133, -4.006], [-6.409, 0.0, -4.006], [-8.012, -3.399, -4.006], [-4.807, -6.798, -2.403], [-3.205, -1.133, -2.403], [-4.807, -2.266, -2.403], [-6.409, -5.665, -2.403], [-8.012, -2.266, -2.403], [-6.409, 3.399, -2.403], [-1.602, -2.266, -2.403], [-3.205, -5.665, -2.403], [-4.807, 2.266, -2.403], [-6.409, -1.133, -2.403], [-3.205, -4.532, -0.801], [-1.602, 1.133, -0.801], [-3.205, 0.0, -0.801], [-4.807, -3.399, -0.801], [-6.409, 0.0, -0.801], [-8.012, -3.399, -0.801], [0.0, 0.0, -0.801], [-1.602, -3.399, -0.801], [-6.409, -4.532, -0.801], [-4.807, 1.133, -0.801], [-1.602, -2.266, 0.801], [-3.205, -5.665, 0.801], [-4.807, -6.798, 0.801], [-3.205, -1.133, 0.801], [-4.807, 2.266, 0.801], [-6.409, -1.133, 0.801], [-8.012, -2.266, 0.801], [-6.409, 3.399, 0.801], [-4.807, -2.266, 0.801], [-6.409, -5.665, 0.801], [0.0, 0.0, 2.403], [-1.602, -3.399, 2.403], [-3.205, -4.532, 2.403], [-1.602, 1.133, 2.403], [-6.409, -4.532, 2.403], [-4.807, 1.133, 2.403], [-6.409, 0.0, 2.403], [-8.012, -3.399, 2.403], [-3.205, 0.0, 2.403], [-4.807, -3.399, 2.403], [-8.012, -2.266, 4.006], [-6.409, 3.399, 4.006], [-1.602, -2.266, 4.006], [-3.205, -5.665, 4.006], [-4.807, -2.266, 4.006], [-6.409, -5.665, 4.006], [-4.807, 2.266, 4.006], [-6.409, -1.133, 4.006], [-4.807, -6.798, 4.006], [-3.205, -1.133, 4.006], [-6.41, -0.008, 5.633], [-8.015, -3.392, 5.615], [0.001, -0.001, 5.615], [-1.597, -3.405, 5.62], [-3.205, -0.001, 5.6], [-4.819, -3.403, 5.623], [-6.424, -4.522, 5.592], [-4.812, 1.127, 5.61], [-3.203, -4.53, 5.626], [-1.596, 1.126, 5.584], [-4.806, -6.771, 7.132], [-6.407, -5.675, 7.174], [-4.808, 2.291, 7.184], [-3.212, -1.183, 7.18], [-8.005, -2.246, 7.216], [-1.612, -2.275, 7.219], [-3.197, -5.661, 7.248], [-4.82, -2.264, 7.232], [-6.423, 3.389, 7.251], [-6.412, -1.128, 7.281], [-3.232, -0.017, 8.669], [-1.698, 1.136, 8.678], [-3.22, -8.92, 8.693], [-6.378, -4.542, 8.732], [-4.793, 1.091, 8.76], [-7.951, -3.442, 8.802], [-6.462, 0.062, 8.861], [-4.812, -3.398, 8.853], [-3.215, -4.534, 8.876], [-1.637, -3.325, 8.89], [-5.377, -6.006, 10.138], [-4.088, -0.824, 10.532], [-7.268, -2.073, 10.62], [-3.064, -5.672, 10.793], [-3.804, -8.236, 10.719], [-3.979, 1.753, 10.812], [-1.364, -2.068, 10.99], [-6.697, 0.267, 11.031], [-7.745, -4.943, 11.147], [-4.705, -3.474, 11.249], [-2.723, 0.472, 12.574], [-3.322, -1.939, 12.556], [-2.181, -4.323, 12.655], [-5.445, 1.728, 12.663], [-6.603, 4.061, 12.626], [-6.56, -3.504, 12.757], [-5.834, -1.138, 12.81], [-2.494, -7.108, 12.831], [-5.298, -5.832, 12.95], [-4.487, -3.441, 14.09], [-7.834, -5.056, 14.07], [-1.397, -2.007, 14.035], [-3.457, -5.694, 14.478], [-3.452, 1.82, 14.431], [-6.65, 0.353, 14.477], [-7.04, -2.583, 15.05], [-4.001, -8.463, 14.802], [-3.87, -0.868, 14.855], [-5.552, -5.364, 15.871], [-5.561, 2.122, 15.85], [-2.28, -3.982, 15.83], [-4.945, -2.684, 16.323], [-8.324, -4.264, 16.298], [-1.83, -1.185, 16.273], [-6.116, -0.505, 16.622], [-2.989, -6.584, 16.618], [-2.96, 1.049, 16.624], [-6.93, -2.854, 18.05], [-0.57, 0.155, 18.052], [-3.696, -1.314, 18.051], [-1.721, -5.045, 18.051], [-5.009, -6.434, 18.052], [-4.982, 1.087, 18.052], [-4.142, -4.142, 18.052], [-7.457, -5.647, 18.053], [-1.051, -2.636, 18.051], [-6.119, -0.507, 19.481], [-2.99, -6.585, 19.485], [-2.963, 1.046, 19.48], [-4.945, -2.683, 19.778], [-8.331, -4.27, 19.806], [-1.837, -1.188, 19.83], [-2.286, -3.981, 20.269], [-5.555, -5.368, 20.234], [-5.565, 2.118, 20.254], [-7.042, -2.592, 21.047], [-4.007, -8.468, 21.299], [-3.877, -0.865, 21.255], [-6.659, 0.349, 21.624], [-3.46, -5.695, 21.622], [-3.456, 1.814, 21.674], [-1.406, -2.01, 22.068], [-4.492, -3.442, 22.011], [-7.84, -5.064, 22.034]]}}, {"contact_face": "(10-10)", "contact_strains_percent": [6.7, 0.1], "area_angstrom2": 72.6, "formula": "B59P60Pd56Si27", "electron_barrier_eV": 1.3, "hole_barrier_eV": 0.65, "interface_energy_J_per_m2": 2.04, "k_mesh": [4, 4, 1], "largest_force_eV_per_angstrom": 0.077, "relaxation_settled": true, "thickest_mixed_layer_angstrom": 0.0, "contact_atoms": 83, "contact_atoms_over_3.6_angstrom_from_the_semiconductors": 63, "structure_from_the_learned_potential": {"lattice_angstrom": [[-6.409, 4.532, 0.0], [-3.205, -9.064, 0.0], [-1.633, 2.382, 35.999]], "species": ["Pd", "Pd", "Si", "Pd", "Pd", "Si", "Pd", "Pd", "Si", "Pd", "Pd", "Pd", "Si", "Si", "Pd", "Pd", "Si", "Pd", "Pd", "B", "P", "P", "B", "B", "P", "P", "B", "P", "B", "P", "B", "P", "P", "B", "B", "P", "B", "P", "B", "B", "P", "B", "P", "B", "P", "B", "P", "B", "P", "B", "P", "B", "P", "B", "P", "B", "P", "B", "P", "B", "P", "B", "P", "B", "P", "B", "P", "B", "P", "B", "P", "B", "P", "B", "P", "B", "P", "B", "P", "B", "P", "B", "P", "B", "P", "B", "P", "B", "P", "B", "P", "B", "P", "B", "P", "B", "P", "B", "P", "B", "P", "B", "P", "B", "P", "B", "P", "B", "P", "B", "P", "B", "P", "B", "P", "B", "P", "B", "P", "B", "B", "P", "B", "P", "B", "P", "B", "P", "P", "B", "B", "P", "P", "P", "B", "B", "P", "P", "Pd", "Pd", "Pd", "Si", "Pd", "Si", "Si", "Pd", "Pd", "Pd", "Pd", "Si", "Pd", "Si", "Pd", "Pd", "Pd", "Si", "Pd", "Pd", "Pd", "Pd", "Si", "Si", "Si", "Pd", "Pd", "Pd", "Pd", "Pd", "Pd", "Si", "Si", "Si", "Pd", "Pd", "Pd", "Pd", "Pd", "Pd", "Pd", "Pd", "Pd", "Si", "Si", "Si", "Pd", "Pd", "Pd", "Si", "Si", "Si", "Pd", "Pd", "Pd", "Pd", "Pd", "Pd", "Si", "Si", "Si", "Pd", "Pd", "Pd"], "cartesian_positions_angstrom": [[-3.289, -8.338, -12.877], [-6.494, 0.522, -12.82], [-5.44, 2.881, -12.747], [-3.519, -0.783, -12.723], [-6.713, -2.328, -12.654], [-5.38, -4.688, -12.631], [-2.849, 1.972, -12.594], [-2.812, -5.501, -12.633], [-2.405, -3.079, -12.6], [-0.983, -1.66, -11.253], [-7.381, -4.786, -11.151], [-4.524, -2.842, -10.987], [-5.722, -0.776, -10.975], [-8.362, -2.533, -10.92], [-4.919, 1.458, -10.767], [-4.657, -5.594, -10.621], [-2.921, 0.222, -10.626], [-2.077, -3.984, -10.323], [-3.921, -8.244, -10.154], [-8.037, -2.21, -8.847], [-6.417, -5.68, -8.865], [-6.469, 3.339, -8.859], [-4.781, -2.232, -8.794], [-1.651, -2.317, -8.795], [-6.396, -1.168, -8.806], [-3.198, -1.147, -8.775], [-4.808, 2.302, -8.783], [-3.158, -5.572, -8.713], [-4.754, -6.741, -8.685], [-8.02, -3.415, -7.288], [-6.402, -4.517, -7.26], [-4.797, -3.399, -7.243], [-4.802, 1.134, -7.232], [-6.406, 0.016, -7.221], [-3.212, -9.075, -7.224], [-1.6, -3.401, -7.195], [-3.195, 0.015, -7.194], [-1.59, 1.129, -7.187], [-3.198, -4.491, -7.126], [-4.811, -2.266, -5.619], [-6.41, -5.655, -5.631], [-4.803, 2.265, -5.612], [-6.41, -1.136, -5.625], [-1.589, -2.256, -5.6], [-3.205, -5.672, -5.589], [-4.809, -6.791, -5.591], [-3.202, -1.132, -5.607], [-8.013, -2.281, -5.639], [-6.399, 3.401, -5.615], [-3.205, 0.0, -4.006], [-4.807, -3.399, -4.006], [-6.409, -4.532, -4.006], [-4.807, 1.133, -4.006], [0.0, 0.0, -4.006], [-1.602, -3.399, -4.006], [-3.205, -4.532, -4.006], [-1.602, 1.133, -4.006], [-6.409, 0.0, -4.006], [-8.012, -3.399, -4.006], [-4.807, -6.798, -2.403], [-3.205, -1.133, -2.403], [-4.807, -2.266, -2.403], [-6.409, -5.665, -2.403], [-8.012, -2.266, -2.403], [-6.409, 3.399, -2.403], [-1.602, -2.266, -2.403], [-3.205, -5.665, -2.403], [-4.807, 2.266, -2.403], [-6.409, -1.133, -2.403], [-3.205, -4.532, -0.801], [-1.602, 1.133, -0.801], [-3.205, 0.0, -0.801], [-4.807, -3.399, -0.801], [-6.409, 0.0, -0.801], [-8.012, -3.399, -0.801], [0.0, 0.0, -0.801], [-1.602, -3.399, -0.801], [-6.409, -4.532, -0.801], [-4.807, 1.133, -0.801], [-1.602, -2.266, 0.801], [-3.205, -5.665, 0.801], [-4.807, -6.798, 0.801], [-3.205, -1.133, 0.801], [-4.807, 2.266, 0.801], [-6.409, -1.133, 0.801], [-8.012, -2.266, 0.801], [-6.409, 3.399, 0.801], [-4.807, -2.266, 0.801], [-6.409, -5.665, 0.801], [0.0, 0.0, 2.403], [-1.602, -3.399, 2.403], [-3.205, -4.532, 2.403], [-1.602, 1.133, 2.403], [-6.409, -4.532, 2.403], [-4.807, 1.133, 2.403], [-6.409, 0.0, 2.403], [-8.012, -3.399, 2.403], [-3.205, 0.0, 2.403], [-4.807, -3.399, 2.403], [-8.012, -2.266, 4.006], [-6.409, 3.399, 4.006], [-1.602, -2.266, 4.006], [-3.205, -5.665, 4.006], [-4.807, -2.266, 4.006], [-6.409, -5.665, 4.006], [-4.807, 2.266, 4.006], [-6.409, -1.133, 4.006], [-4.807, -6.798, 4.006], [-3.205, -1.133, 4.006], [-6.416, -0.003, 5.61], [-8.017, -3.387, 5.637], [0.005, -0.001, 5.601], [-1.605, -3.404, 5.615], [-3.195, 0.011, 5.581], [-4.816, -3.409, 5.607], [-6.416, -4.524, 5.645], [-4.809, 1.125, 5.593], [-3.215, -4.536, 5.625], [-1.592, 1.126, 5.601], [-4.822, -2.235, 7.142], [-4.801, 2.258, 7.174], [-3.209, -1.143, 7.158], [-4.822, -6.813, 7.196], [-6.396, 3.388, 7.204], [-1.599, -2.252, 7.209], [-6.416, -5.704, 7.243], [-8.025, -2.225, 7.246], [-6.407, -1.131, 7.235], [-3.24, -5.649, 7.266], [-9.588, -4.5, 8.73], [-3.253, -0.054, 8.736], [-4.802, 1.111, 8.759], [-1.652, 1.03, 8.796], [-1.578, -3.444, 8.789], [-6.382, 0.028, 8.784], [-3.255, -4.437, 8.835], [-4.593, -3.042, 8.878], [-8.16, -3.242, 8.918], [-5.56, -5.777, 9.666], [-3.481, -1.574, 10.344], [-6.339, -3.36, 10.334], [-4.408, 2.566, 10.539], [-6.46, 3.746, 10.718], [-3.617, -4.786, 10.858], [-7.323, 1.529, 10.942], [-6.123, -0.593, 10.964], [-2.524, -6.967, 11.088], [-2.525, 0.861, 11.15], [-4.508, -3.106, 12.493], [-3.998, -0.656, 12.562], [-7.639, -4.738, 12.508], [-6.964, -2.382, 12.516], [-5.131, 1.574, 12.617], [-1.969, -4.472, 12.591], [-4.909, -5.933, 12.618], [-3.81, -8.377, 12.658], [-1.701, -1.625, 12.74], [-2.659, 0.81, 13.994], [-2.547, -6.833, 13.982], [-5.998, -0.733, 13.939], [-6.908, -6.073, 14.329], [-3.809, -4.572, 14.35], [-7.047, 1.49, 14.366], [-6.394, 4.087, 14.7], [-6.398, -3.425, 14.693], [-3.473, -1.709, 14.892], [-4.788, -6.464, 15.797], [-8.151, -0.294, 15.743], [-4.95, 1.184, 15.725], [-2.156, -0.002, 16.197], [-8.542, -3.095, 16.181], [-5.518, -1.546, 16.19], [-1.136, -2.196, 16.537], [-7.422, -5.275, 16.531], [-4.321, -3.774, 16.534], [-0.274, 0.101, 17.952], [-6.698, -2.92, 17.949], [-3.601, -1.39, 17.947], [-3.065, 1.381, 17.955], [-2.936, -6.185, 17.959], [-6.296, -0.091, 17.942], [-5.488, 2.249, 17.951], [-5.404, -5.404, 17.959], [-2.318, -3.782, 17.946], [-1.137, -2.197, 19.365], [-7.428, -5.273, 19.389], [-4.314, -3.779, 19.358], [-2.164, -0.006, 19.71], [-8.529, -3.098, 19.719], [-5.513, -1.541, 19.705], [-4.963, 1.193, 20.166], [-4.813, -6.461, 20.129], [-8.117, -0.303, 20.143], [-6.428, 4.112, 21.208], [-6.391, -3.413, 21.217], [-3.472, -1.733, 21.005], [-7.059, 1.501, 21.544], [-6.943, -6.07, 21.6], [-3.742, -4.542, 21.531], [-5.978, -0.715, 21.958], [-2.712, 0.775, 21.902], [-2.54, -6.83, 21.904]]}, "structure_relaxed_in_r2scan": {"lattice_angstrom": [[-6.409, 4.532, 0.0], [-3.205, -9.064, 0.0], [-1.628, 2.336, 35.977]], "species": ["Pd", "Pd", "Si", "Pd", "Pd", "Si", "Pd", "Pd", "Si", "Pd", "Pd", "Pd", "Si", "Si", "Pd", "Pd", "Si", "Pd", "Pd", "B", "P", "P", "B", "B", "P", "P", "B", "P", "B", "P", "B", "P", "P", "B", "B", "P", "B", "P", "B", "B", "P", "B", "P", "B", "P", "B", "P", "B", "P", "B", "P", "B", "P", "B", "P", "B", "P", "B", "P", "B", "P", "B", "P", "B", "P", "B", "P", "B", "P", "B", "P", "B", "P", "B", "P", "B", "P", "B", "P", "B", "P", "B", "P", "B", "P", "B", "P", "B", "P", "B", "P", "B", "P", "B", "P", "B", "P", "B", "P", "B", "P", "B", "P", "B", "P", "B", "P", "B", "P", "B", "P", "B", "P", "B", "P", "B", "P", "B", "P", "B", "B", "P", "B", "P", "B", "P", "B", "P", "P", "B", "B", "P", "P", "P", "B", "B", "P", "P", "Pd", "Pd", "Pd", "Si", "Pd", "Si", "Si", "Pd", "Pd", "Pd", "Pd", "Si", "Pd", "Si", "Pd", "Pd", "Pd", "Si", "Pd", "Pd", "Pd", "Pd", "Si", "Si", "Si", "Pd", "Pd", "Pd", "Pd", "Pd", "Pd", "Si", "Si", "Si", "Pd", "Pd", "Pd", "Pd", "Pd", "Pd", "Pd", "Pd", "Pd", "Si", "Si", "Si", "Pd", "Pd", "Pd", "Si", "Si", "Si", "Pd", "Pd", "Pd", "Pd", "Pd", "Pd", "Si", "Si", "Si", "Pd", "Pd", "Pd"], "cartesian_positions_angstrom": [[-3.274, -8.31, -12.856], [-6.511, 0.556, -12.775], [-5.428, 2.904, -12.698], [-3.486, -0.718, -12.749], [-6.687, -2.297, -12.645], [-5.374, -4.612, -12.616], [-2.81, 2.042, -12.627], [-2.832, -5.47, -12.663], [-2.409, -3.022, -12.565], [-0.959, -1.657, -11.221], [-7.358, -4.729, -11.094], [-4.463, -2.801, -10.972], [-5.704, -0.726, -10.941], [-8.396, -2.477, -10.971], [-4.842, 1.474, -10.779], [-4.648, -5.578, -10.607], [-2.894, 0.19, -10.593], [-2.026, -4.027, -10.322], [-3.875, -8.246, -10.121], [-8.047, -2.219, -8.841], [-6.441, -5.688, -8.86], [-6.459, 3.317, -8.828], [-4.789, -2.219, -8.791], [-1.642, -2.327, -8.803], [-6.409, -1.176, -8.793], [-3.183, -1.152, -8.743], [-4.816, 2.273, -8.759], [-3.162, -5.568, -8.726], [-4.781, -6.756, -8.708], [-8.024, -3.416, -7.276], [-6.41, -4.521, -7.259], [-4.806, -3.403, -7.246], [-4.81, 1.114, -7.218], [-6.418, 0.007, -7.205], [-3.214, -9.069, -7.217], [-1.605, -3.41, -7.201], [-3.199, 0.013, -7.171], [-1.597, 1.135, -7.185], [-3.212, -4.493, -7.136], [-4.812, -2.264, -5.62], [-6.415, -5.66, -5.631], [-4.81, 2.264, -5.611], [-6.414, -1.143, -5.619], [-1.595, -2.26, -5.604], [-3.21, -5.672, -5.592], [-4.814, -6.79, -5.591], [-3.203, -1.135, -5.599], [-8.017, -2.279, -5.634], [-6.405, 3.395, -5.612], [-3.205, 0.0, -4.006], [-4.807, -3.399, -4.006], [-6.409, -4.532, -4.006], [-4.807, 1.133, -4.006], [0.0, 0.0, -4.006], [-1.602, -3.399, -4.006], [-3.205, -4.532, -4.006], [-1.602, 1.133, -4.006], [-6.409, 0.0, -4.006], [-8.012, -3.399, -4.006], [-4.807, -6.798, -2.403], [-3.205, -1.133, -2.403], [-4.807, -2.266, -2.403], [-6.409, -5.665, -2.403], [-8.012, -2.266, -2.403], [-6.409, 3.399, -2.403], [-1.602, -2.266, -2.403], [-3.205, -5.665, -2.403], [-4.807, 2.266, -2.403], [-6.409, -1.133, -2.403], [-3.205, -4.532, -0.801], [-1.602, 1.133, -0.801], [-3.205, 0.0, -0.801], [-4.807, -3.399, -0.801], [-6.409, 0.0, -0.801], [-8.012, -3.399, -0.801], [0.0, 0.0, -0.801], [-1.602, -3.399, -0.801], [-6.409, -4.532, -0.801], [-4.807, 1.133, -0.801], [-1.602, -2.266, 0.801], [-3.205, -5.665, 0.801], [-4.807, -6.798, 0.801], [-3.205, -1.133, 0.801], [-4.807, 2.266, 0.801], [-6.409, -1.133, 0.801], [-8.012, -2.266, 0.801], [-6.409, 3.399, 0.801], [-4.807, -2.266, 0.801], [-6.409, -5.665, 0.801], [0.0, 0.0, 2.403], [-1.602, -3.399, 2.403], [-3.205, -4.532, 2.403], [-1.602, 1.133, 2.403], [-6.409, -4.532, 2.403], [-4.807, 1.133, 2.403], [-6.409, 0.0, 2.403], [-8.012, -3.399, 2.403], [-3.205, 0.0, 2.403], [-4.807, -3.399, 2.403], [-8.012, -2.266, 4.006], [-6.409, 3.399, 4.006], [-1.602, -2.266, 4.006], [-3.205, -5.665, 4.006], [-4.807, -2.266, 4.006], [-6.409, -5.665, 4.006], [-4.807, 2.266, 4.006], [-6.409, -1.133, 4.006], [-4.807, -6.798, 4.006], [-3.205, -1.133, 4.006], [-6.416, 0.003, 5.606], [-8.017, -3.388, 5.637], [0.006, -0.003, 5.601], [-1.604, -3.407, 5.608], [-3.197, 0.01, 5.578], [-4.818, -3.407, 5.61], [-6.417, -4.526, 5.648], [-4.807, 1.124, 5.587], [-3.213, -4.533, 5.621], [-1.589, 1.117, 5.595], [-4.828, -2.231, 7.145], [-4.8, 2.258, 7.161], [-3.209, -1.145, 7.154], [-4.809, -6.816, 7.192], [-6.395, 3.382, 7.202], [-1.603, -2.25, 7.183], [-6.412, -5.712, 7.242], [-8.02, -2.226, 7.247], [-6.411, -1.126, 7.229], [-3.244, -5.643, 7.265], [-9.583, -4.511, 8.729], [-3.236, -0.075, 8.742], [-4.785, 1.099, 8.734], [-1.648, 1.018, 8.793], [-1.581, -3.432, 8.759], [-6.391, 0.047, 8.774], [-3.251, -4.414, 8.836], [-4.616, -3.016, 8.895], [-8.175, -3.227, 8.918], [-5.55, -5.781, 9.662], [-3.428, -1.601, 10.351], [-6.369, -3.319, 10.344], [-4.42, 2.522, 10.527], [-6.404, 3.746, 10.742], [-3.644, -4.751, 10.886], [-7.315, 1.557, 10.913], [-6.051, -0.546, 10.947], [-2.544, -6.941, 11.078], [-2.52, 0.864, 11.156], [-4.523, -3.099, 12.516], [-3.997, -0.636, 12.541], [-7.616, -4.685, 12.544], [-6.981, -2.319, 12.526], [-5.095, 1.621, 12.671], [-1.939, -4.475, 12.595], [-4.906, -5.927, 12.631], [-3.806, -8.379, 12.645], [-1.7, -1.612, 12.716], [-2.651, 0.82, 14.006], [-2.568, -6.829, 13.988], [-5.946, -0.717, 13.96], [-6.897, -6.045, 14.335], [-3.815, -4.578, 14.343], [-7.051, 1.487, 14.349], [-6.431, 4.111, 14.704], [-6.415, -3.366, 14.724], [-3.462, -1.677, 14.912], [-4.806, -6.433, 15.797], [-8.146, -0.296, 15.729], [-4.958, 1.243, 15.711], [-2.168, -0.012, 16.213], [-8.563, -3.087, 16.187], [-5.492, -1.546, 16.208], [-1.121, -2.213, 16.526], [-7.424, -5.251, 16.521], [-4.282, -3.768, 16.517], [-0.278, 0.096, 17.954], [-6.687, -2.91, 17.945], [-3.567, -1.398, 17.948], [-3.052, 1.395, 17.952], [-2.952, -6.184, 17.959], [-6.254, -0.076, 17.94], [-5.481, 2.267, 17.95], [-5.417, -5.366, 17.954], [-2.29, -3.795, 17.944], [-1.123, -2.213, 19.379], [-7.43, -5.246, 19.391], [-4.28, -3.782, 19.362], [-2.181, -0.017, 19.694], [-8.554, -3.089, 19.718], [-5.485, -1.542, 19.679], [-4.966, 1.249, 20.182], [-4.833, -6.435, 20.122], [-8.117, -0.31, 20.156], [-6.467, 4.136, 21.203], [-6.418, -3.34, 21.161], [-3.461, -1.716, 20.977], [-7.049, 1.501, 21.558], [-6.921, -6.064, 21.58], [-3.748, -4.581, 21.523], [-5.93, -0.709, 21.937], [-2.688, 0.774, 21.894], [-2.548, -6.837, 21.92]]}}], "notes_on_the_results": {"notes": ["the search could add or remove atoms at the chemical potentials given, as if from a reservoir, and the interface energy includes what that gained; had the two crystals been their only source, with pure elements left over, the same cells would give 2.13 J/m², or less if those elements reacted in turn"]}, "run_times": ["structure search with the learned potential PET-MAD, 2 runs (202 to 203 atoms): 1,137 to 1,165 s each on 16 vCPUs (AMD EPYC).", "r²SCAN relaxation in our DFT code, 2 runs (202 to 203 atoms): 210 to 284 s each on 16 vCPUs (AMD EPYC).", "r²SCAN single point in our DFT code (203 atoms): 1,945 s on 16 vCPUs (Intel Xeon).", "r²SCAN single point in our DFT code (202 atoms): 284 s on 16 vCPUs (AMD EPYC)."]}